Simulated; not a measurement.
{"formula": "Cs2CeCl6", "space_group": "P-3m1", "property": "infrared spectrum", "method": {"name": "r²SCAN+rVV10, from the harmonic vibrations at Γ and the Born charges, with the response to a field in r²SCAN", "program": "dft", "known_error": "In our tests of r²SCAN on 200 measured infrared and Raman lines of 41 crystals, half of the frequencies were within 1.6% and nine in ten within 7%, soft ones worst, but no intensity was compared with a measurement."}, "notes": ["By symmetry, the optical modes are 3A1g + 4Eg, seen in Raman spectra alone; 3A2u + 4Eu, seen in infrared spectra alone; and A1u + A2g, seen in neither.", "Only a few kinds of bond are examined in naming a mode's motion, so it may also stretch others.", "The lines are at their harmonic, transverse frequencies. Stability away from Γ wasn't calculated. Intensities are areas, averaged over directions and for a mole of the formula as it's written. A relative one has the largest as 100, and is null where symmetry forbids the line. Brackets give the direction of the field that is absorbed. Only the main shares of the kinetic energy are given.", "The remaining notes are on the crystal's structure and ground state.", "The gap of a halide in r²SCAN+rVV10 is typically 25 to 35% too narrow, by our tests."], "structure": {"cell": {"a": 7.43, "c": 5.969}, "sites": [["Cs", "2d", "1/3", "2/3", 0.2633], ["Ce", "1a", 0, 0, 0], ["Cl", "6i", 0.1696, 0.8304, 0.757]], "relaxed_in": "r²SCAN+rVV10", "starting_structure": "a calculated one from the Materials Project"}, "values": {"infrared_active_lines": 7, "strongest_line_cm-1": 269, "its_intensity_km_per_mol": 677, "total_intensity_km_per_mol": 1212, "highest_polar_longitudinal_frequency_cm-1": 304, "lines": [{"frequency_cm-1": 44, "symmetry": "A2g", "relative_intensity": null, "raman_active": false, "kinetic_energy": "Cl 100%", "motion": "turns CeCl₆ groups"}, {"frequency_cm-1": 51, "symmetry": "Eg", "relative_intensity": null, "raman_active": true, "kinetic_energy": "Cs 88%"}, {"frequency_cm-1": 52, "symmetry": "A1g", "relative_intensity": null, "raman_active": true, "kinetic_energy": "Cs 99%"}, {"frequency_cm-1": 63, "symmetry": "Eg", "relative_intensity": null, "raman_active": true, "kinetic_energy": "Cl 89%", "motion": "turns CeCl₆ groups"}, {"frequency_cm-1": 64, "symmetry": "A2u (∥ c)", "relative_intensity": 4, "raman_active": false, "kinetic_energy": "Cs 55%, Ce 27%, Cl 18%"}, {"frequency_cm-1": 65, "symmetry": "Eu (⊥ c)", "relative_intensity": 17, "raman_active": false, "kinetic_energy": "Cs 56%, Cl 29%, Ce 15%"}, {"frequency_cm-1": 96, "symmetry": "A1u", "relative_intensity": null, "raman_active": false, "kinetic_energy": "Cl 100%", "motion": "bends CeCl₆ groups"}, {"frequency_cm-1": 100, "symmetry": "Eu (⊥ c)", "relative_intensity": 0, "raman_active": false, "kinetic_energy": "Cl 99%", "motion": "bends CeCl₆ groups"}, {"frequency_cm-1": 102, "symmetry": "A2u (∥ c)", "relative_intensity": 7, "raman_active": false, "kinetic_energy": "Cl 76%, Ce 22%", "motion": "bends CeCl₆ groups"}, {"frequency_cm-1": 117, "symmetry": "Eu (⊥ c)", "relative_intensity": 9, "raman_active": false, "kinetic_energy": "Cl 71%, Ce 29%", "motion": "bends CeCl₆ groups"}, {"frequency_cm-1": 120, "symmetry": "Eg", "relative_intensity": null, "raman_active": true, "kinetic_energy": "Cl 99%", "motion": "bends CeCl₆ groups"}, {"frequency_cm-1": 131, "symmetry": "A1g", "relative_intensity": null, "raman_active": true, "kinetic_energy": "Cl 99%", "motion": "bends CeCl₆ groups"}, {"frequency_cm-1": 229, "symmetry": "Eg", "relative_intensity": null, "raman_active": true, "kinetic_energy": "Cl 100%", "motion": "stretches Ce–Cl antisymmetrically"}, {"frequency_cm-1": 269, "symmetry": "Eu (⊥ c)", "relative_intensity": 100, "raman_active": false, "kinetic_energy": "Cl 67%, Ce 33%", "motion": "stretches Ce–Cl antisymmetrically"}, {"frequency_cm-1": 274, "symmetry": "A2u (∥ c)", "relative_intensity": 41, "raman_active": false, "kinetic_energy": "Cl 72%, Ce 28%", "motion": "stretches Ce–Cl antisymmetrically"}, {"frequency_cm-1": 291, "symmetry": "A1g", "relative_intensity": null, "raman_active": true, "kinetic_energy": "Cl 100%", "motion": "stretches Ce–Cl symmetrically"}]}, "ground_state": {"method": "r²SCAN+rVV10", "program": "dft", "energy_above_hull_meV_per_atom": 0, "magnetic_order": "none"}, "notes_on_the_results": {"notes": ["The Born charges, as means over directions and each element's atoms, are 1.39 for Cs, 3.88 for Ce and −1.11 for Cl. A line's dipole needn't follow from the mean Born charges, since their principal values run from −2.01 to −0.63 for Cl."]}, "run_times": {"this_property": ["r²SCAN+rVV10 finite-difference Γ-point phonons with their ground state (9 atoms, 80 k-points): 4.1 min on 16 vCPUs (AMD EPYC).", "r²SCAN DFPT permittivity and Born charges with their ground state (9 atoms, 80 k-points, 96-point k-mesh for the field's response in a reduced basis, 10×10×10 k-mesh for the sum of the electric susceptibility): 2.0 min on 16 vCPUs (AMD EPYC).", "Together these used 98 vCPU-minutes."]}}